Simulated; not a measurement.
{"material": "amorphous Ga₁₄Se₆₄Te₂₂", "family": "infrared chalcogenide glasses", "design": {"base": "Se", "second": "Ga", "second_percent": 14, "third": "Te", "third_percent": 22, "fourth": null, "fourth_percent": 0}, "nominal_atomic_percent": {"Ga": 14.0, "Se": 64.0, "Te": 22.0}, "method": "A learned potential (a NEP) made 4 melts of about 100 atoms at 1400 K. The DFT code then cooled them on r²SCAN+rVV10's own forces, from 1200 to 300 K at 14 K/ps under 0.3 GPa, at Γ, with large-core PAW datasets, a cutoff of 300 eV, a smearing of 0.15 eV, steps of 10 fs and a loose convergence of the electrons. It then relaxed the atoms and the volume at 0 K, with its usual datasets. The load was chosen to bring six trial glasses near their measured densities when a learned potential cooled them. So fast a quench leaves more disorder than a real glass has, and the composition may really crystallise or unmix. The DFT code calculated the cells in r²SCAN+rVV10 at Γ, without spin. A cell counts as relaxed if no force is over 0.15 eV/Å. A learned potential proposes how the ions follow a strain or a field, and directions in which it slides are pinned. That can leave one cell's modulus a fifth too high. The moduli are Voigt's averages, an upper bound. Neighbours are counted within 0.4 Å of the sum of their covalent radii but not across four-membered rings, and their means are over the atoms. The mean bond length averages each kind of bond's median. The formation energy is from the elements' crystals, in the same build and at the same cutoff but on their own k-meshes, with no correction. The electrons' responses are plain r²SCAN's. ε∞ and the Born charges are by perturbation theory, on a shifted 2×2×2 mesh. The spectrum is the DFT code's, of independent electrons on a 2×2×2 mesh, with the empty bands raised by HSE06's shift. Tauc's line is fitted where α is 100,000 to 400,000 per cm. The index is at 1550 nm, from that spectrum alone. The index leaves out the defects' absorption, below the Tauc gap or under 0.25 eV in r²SCAN. From that cut up to the foot of the range of Tauc's fit, or to 0.2 eV above the cut if that is higher, ε₂ is capped by a curve of Tauc's form, (1 − cut/E)², which is scaled to meet the spectrum there, so that ε₂ falls to zero with no step. That shape is a choice. The index's standard error holds the cut and the cap still. A nearly gapless cell's index can be a fifth from the others'. In plain r²SCAN the mean gap of the cells is 0.92 eV at Γ, but 0.80 eV on the spectrum's mesh, so a gap at Γ can overstate a cell's band gap.", "check_against_measurements": "None of these values has been checked against measurements.", "density_g_per_cm3": {"mean": 4.776, "standard_error": 0.022, "cells": 4}, "youngs_modulus_gpa": null, "refractive_index": {"mean": 3.013, "standard_error": 0.032, "cells": 4}, "static_dielectric_constant": {"mean": 14.495, "standard_error": 0.631, "cells": 4}, "tauc_gap_ev": {"mean": 1.18, "standard_error": 0.031, "cells": 4}, "mean_coordination": {"mean": 2.49, "standard_error": 0.017, "cells": 4}, "mean_bond_length_angstrom": {"mean": 2.486, "standard_error": 0.005, "cells": 4}, "formation_energy_ev_per_atom": {"mean": -0.142, "standard_error": 0.002, "cells": 4}, "reuss_lower_bound_on_youngs_modulus_gpa": null, "neighbours": {"Ga": {"Se": {"number": 3.732, "median_distance_angstrom": 2.421}, "Te": {"number": 0.268, "median_distance_angstrom": 2.668}}, "Se": {"Ga": {"number": 0.816, "median_distance_angstrom": 2.421}, "Se": {"number": 0.734, "median_distance_angstrom": 2.367}, "Te": {"number": 0.613, "median_distance_angstrom": 2.577}}, "Te": {"Ga": {"number": 0.17, "median_distance_angstrom": 2.668}, "Se": {"number": 1.784, "median_distance_angstrom": 2.577}, "Te": {"number": 0.523, "median_distance_angstrom": 2.811}}}, "spectrum": {"note": "Near and below the gap it includes the defect states that so fast a quench leaves. There one cell's transition can dominate, and so coarse a mesh can exaggerate it.", "photon_energy_ev": [0.2, 0.7, 1.2, 1.7, 2.2, 2.7, 3.2, 3.7, 4.2], "epsilon_2": [0.0, 0.0, 0.075, 2.437, 6.412, 8.721, 9.658, 9.638, 8.421]}, "each_cells_hse06_gap_between_levels_at_gamma_ev": [1.294, 1.321, 1.327, 1.45], "hse06_shift_of_the_spectrum_ev": 0.471, "each_cells_refractive_index": [3.095, 2.964, 3.033, 2.959], "notes_on_the_results": {"why_null": "Values of youngs_modulus_gpa and reuss_lower_bound_on_youngs_modulus_gpa that aren't known to be sound are left out.", "remarks": ["HSE06's highest filled and lowest empty levels at Γ may be a defect's.", "HSE06's shift is how much further apart it puts the six levels on each side of the gap, on average, than r²SCAN does.", "Tauc's line is fitted to the cells' mean r²SCAN spectrum of independent electrons, raised by HSE06's shift, where α is 100,000 to 400,000 cm⁻¹.", "The cells that have a spectrum have a mean density of 4.776 g/cm³.", "The index depends on the place and the shape of its cut. With a linear ramp from 0.2 eV below the cut to 0.2 eV above it, in place of the cap, it would be 3.015."]}, "run_times": ["melt and quench on a learned NEP in LAMMPS, and an anneal on PET-MAD-S 1.6, of which only 4 hot melts are used here, 6 runs (100 atoms): 1,071 to 1,172 s each on 4 vCPUs (AMD EPYC).", "r²SCAN+rVV10 dynamics in the DFT code, for one of a quench's four stages, 16 runs (100 atoms): 198 to 277 s each on one H100.", "r²SCAN+rVV10 relaxation, 4 runs (100 atoms): 220 to 250 s each on 8 vCPUs (AMD EPYC, Intel Xeon).", "r²SCAN optical spectrum and HSE06 levels in the DFT code, 4 runs (100 atoms): 143 to 202 s each on 16 vCPUs (AMD EPYC, Intel Xeon).", "r²SCAN+rVV10 elastic constants in the DFT code, with the ions' moves proposed by the learned potential PET-MAD-S 1.6, 4 runs (100 atoms): 190 to 393 s each on 16 vCPUs (AMD EPYC, Intel Xeon).", "r²SCAN response to a field in the DFT code, 4 runs (100 atoms): 20 to 25 s each on one H100.", "r²SCAN+rVV10 force constants in the DFT code, along moves proposed by the learned potential PET-MAD-S 1.6, 4 runs (100 atoms): 146 to 312 s each on 16 vCPUs (AMD EPYC, Intel Xeon)."]}